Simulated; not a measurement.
{"formula": "Ca2Pd3AuIn2", "space_group": "P3m1", "property": "optical response and colour of a metal", "method": {"name": "r²SCAN", "program": "dft", "known_error": "In our tests on 21 metals, its reflectance near 633 nm missed the measured one by 4 percentage points in the median, but by 19 to 28 in copper, TiN and AuAl₂, and in an earlier test by 38 in VN."}, "notes": ["The spectrum is that of independent particles, without local fields or spin–orbit coupling. The free electrons' damping isn't calculated, but taken as 0.1 eV. The transitions between bands are smeared by 0.1 eV, and their lifetimes, which would smooth peaks and dips, are left out.", "A reflectance is a flat surface's at normal incidence, and the colour is that of its mirror reflection in daylight. They and ε are means over polarisations. The film is free-standing and has that mean ε, and the sunlight is AM1.5G. The sphere is far smaller than the wavelength, and a value for a range is a mean over photon energy.", "The lowest plasmon is taken as the first energy at which ε₁ rises through zero with an ε₂ under 2, or under 5 if that zero is sharp. The strongest peak of energy loss can lie far higher. Over 8 eV ε₁ often grazes zero, so the plasmon can be many eV wide, and another zero could have counted. Its energy hasn't been tested against measurement."], "values": {"unscreened_plasma_energy_of_free_electrons_eV": 5.58, "least_unscreened_plasma_energy_over_polarisations_eV": 4.29, "polarisation_of_plasmon_and_onset": "across c", "lowest_plasmon_eV": 10.56, "interband_onset_eV": null, "reflectance_percent": {"450 nm": 47, "550 nm": 56, "633 nm": 70, "650 nm": 71}, "permittivity_at_633_nm": {"ε1": -8.0, "ε2": 7.9}, "interband_ε2": {"0.5 eV": 97, "0.75 eV": 44, "1 eV": 18, "1.25 eV": 11, "1.5 eV": 8.9, "2 eV": 7.4, "3 eV": 6.5, "5 eV": 4.8}, "plasmonic_quality_−ε1/ε2_at_633_nm": 1.0, "colour_CIELAB": {"L*": 81, "a*": 5, "b*": 11, "C*": 12}, "sunlight_absorbed_by_an_opaque_piece_percent": 30, "daylight_through_a_10_nm_film_percent": 46, "width_of_hyperbolic_range_eV": 0.0, "absorption_of_a_small_sphere_in_water_um2_per_um3": {"400 to 700 nm": 33, "700 to 1350 nm": 4.3}, "mean_interband_ε2_from_800_to_2500_nm": 29}, "structure": {"cell": {"a": 4.62, "c": 9.059}, "sites": [["Ca", "1a", 0, 0, 0], ["Ca", "1b", "1/3", "2/3", 0.4947], ["Pd", "1a", 0, 0, 0.3274], ["Pd", "1a", 0, 0, 0.6617], ["Pd", "1b", "1/3", "2/3", 0.1679], ["Au", "1b", "1/3", "2/3", 0.8384], ["In", "1c", "2/3", "1/3", 0.2492], ["In", "1c", "2/3", "1/3", 0.7321]], "relaxed_in": "r²SCAN", "starting_structure": "a calculated one from the Open Quantum Materials Database"}, "ground_state": {"method": "r²SCAN", "program": "dft", "energy_above_hull_meV_per_atom": 35, "magnetic_order": "none"}, "notes_on_the_results": {"notes": ["The free electrons' plasma energy is 5.58 eV (6.1 across c and 4.3 along c). The plasmon is given for light polarised across c, where the crystal conducts best. That polarisation's ε₁ first rises through zero at 4.82 eV, but with an ε₂ of 4.4 that is too damped to count as a plasmon. With such a loss a zero counts only if its width is under a fifth of its energy, and this one's width is more than that energy. The lowest zero that is sharp, or has little loss, is the plasmon at 10.56 eV.", "For light polarised across c, the ε₂ of the transitions between bands is already over 1 at 0.3 eV, the lowest energy that is looked at, so no onset is given. A clear window, in which it stays under 1 just above the plasmon, is looked for only where the plasmon lies under 5 eV.", "At 633 nm, by axis, ε is −9.5 + 5.0i across c and −5.1 + 14i along c. Depending on the polarisation, it reflects 76% across c and 56% along c, a contrast of 20 points.", "Between 0.5 and 5 eV, a small sphere of it in water absorbs with its most prominent peak at 4.52 eV, where its cross-section for each volume is 79 μm² per μm³ and ε is −1.2 + 4.2i for the polarisation that absorbs most. The sphere's plasmon needs ε₁ near −3.5 and a small ε₂.", "From 4.90 eV to 7.66 eV, ε₁ is negative for one polarisation and positive for another, and that is the widest of several such stretches. But to count as hyperbolic it has to be larger in size than ε₂ in both, and no such range is 0.05 eV wide. Within that stretch it comes nearest at 5.76 eV, where ε is −0.78 + 4.0i across c and 0.86 + 4.1i along c."]}, "run_times": {"this_property": ["r²SCAN single point with independent-particle optics (8 atoms, 450 k-points, 135 bands, k·p interpolation between the k-points): 97 s on 4 vCPUs (AMD EPYC)."]}}